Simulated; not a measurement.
{"formula": "TlGaSiO4", "space_group": "P31c", "property": "spin–orbit splittings at the band edges", "method": {"name": "r²SCAN with spin–orbit coupling", "program": "dft", "known_error": "In our tests on 11 semiconductors with no atom heavier than tellurium, r²SCAN's split-off energies were typically 5% under the measured ones (in Carrier and Wei, arXiv:cond-mat/0403409), while its gaps are usually too narrow, and its spin splittings have had only one test against measurement (Sakano et al., arXiv:1205.3005)."}, "notes": ["The bands, and so the gap, were made self-consistent with spin–orbit coupling, with no atom moved.", "Coordinates of k are in the reciprocal axes of the conventional cell.", "The remaining notes are on the crystal's structure and ground state.", "The gap in r²SCAN is typically 20 to 30% too narrow, by our tests.", "With spin–orbit coupling a gap in r²SCAN is usually too narrow, so it needn't be nearer the real one than the gap without."], "values": {"r²SCAN_gap_without_the_coupling_eV": 4.44, "r²SCAN_gap_with_the_coupling_eV": 4.24, "valence_top_at": "near k = (0.34, 0.32, 0.11)", "conduction_bottom_at": "M", "valence_spin_splitting_meV": 0, "conduction_spin_splitting_meV": 0, "conduction_spin_splitting_coefficient_α_eV_Å": 0.08}, "structure": {"cell": {"a": 5.263, "c": 8.989}, "sites": [["Tl", "2a", 0, 0, 0], ["Ga", "2b", "1/3", "2/3", 0.2004], ["Si", "2b", "1/3", "2/3", 0.8173], ["O", "2b", "1/3", "2/3", 0.9976], ["O", "6c", 0.0238, 0.3933, 0.7598]], "relaxed_in": "r²SCAN", "starting_structure": "a guess, made by putting other elements into another crystal's structure, and relaxing or resizing it with learned potentials"}, "ground_state": {"method": "r²SCAN", "program": "dft", "energy_above_hull_meV_per_atom": 0, "magnetic_order": "none"}, "notes_on_the_results": {"notes": ["Without the coupling, neither edge is a threefold level that lies clear of the other bands, so no split-off energy is given.", "Spins at the valence edge: the band's two branches lie within 1 meV of each other. The edge is a valley away from the k-points at which time reversal makes them meet, so it has no linear coefficient.", "Spins at the conduction edge: the band's two branches lie within 1 meV of each other. Near M they part by 2αk, with a linear coefficient α of 0.08 eV Å along [2 1 0], under 0.05 roughly along [0 3 1], and next to nothing at right angles to both. The spins mix Rashba's pattern with Dresselhaus's. Their component along any one axis makes up at most 82% of their squared length, with each direction of k weighted by its splitting squared. Rashba's pattern makes up 37% of the spins' squared length, with the same weights."]}, "run_times": {"this_property": ["r²SCAN+SOC single point with band energies (14 atoms, 48 k-points, with a search for the band edges over many further k-points): 49 s on 16 vCPUs (Intel Xeon)."]}}